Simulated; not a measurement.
{"formula": "Na6Ni3MnSb2O12", "space_group": "P2", "property": "relaxed structure and formation energy", "method": {"name": "r²SCAN+U (U = 2.4 eV on Ni and 1.7 eV on Mn)", "program": "dft", "known_error": "On oxides and halides with a U in our tests, it missed measured formation enthalpies by 0.03 eV per atom and volumes by 1% on average. Its competing phases and elements may have used any of our builds. Put on one zero, their energies agreed within 0.13 meV per atom in nine of ten, but about one magnetic run in fifty ended in another state."}, "notes": ["A learned potential took the relaxation's first steps, and DFT finished it. No distortion of lower symmetry was looked for, except any that an order of spins or orbitals brings, so the crystal may be unstable against one.", "The values with spin–orbit coupling rest on a further run, with no atom moved and the spins started along c. All the others leave it out.", "The hull is built from a list of measured and predicted phases of these elements, in the same method. Most of those were relaxed by a learned potential and then loosely by DFT, which in a few left the potential's cell as it was.", "The energies of the metals with a U, and of O₂, F₂ and Cl₂, each have a shift that is fitted to measured formation enthalpies.", "A label such as Na1 counts that element's sites, in the structure's order.", "Our list of phases has no other structure of this formula, so none was compared.", "The relaxed crystal is itself among the listed phases, one from the Materials Project.", "In our tests on oxides, the gap in r²SCAN with a U missed measured ones by 0.5 eV on average, and was about as often too wide as too narrow.", "r²SCAN+U can choose the wrong magnetic order, or give one to a crystal that really has none."], "caution": "Some of these results are doubtful; see the notes after them.", "values": {"formation_energy_eV_per_atom": -1.784, "energy_above_hull_meV_per_atom": 4, "band_gap_eV": 1.87, "density_g_per_cm3": 5.04, "volume_Å3_per_atom": 11.04, "magnetic_order": "ferrimagnetic", "kind_of_order_is_decided_in_this_method": false, "net_moment_μB_per_formula_unit": 3.0, "formation_energy_with_spin_orbit_eV_per_atom": -1.78, "band_gap_with_spin_orbit_eV": 1.87, "dimensions_of_bonding": 3, "is_polar": true, "nearest_neighbours_Å": {"Sb–O": 2.0, "Ni–O": 2.11, "Mn–O": 2.19, "Na–O": 2.3}, "neighbours": {"Na1, Na2, Na3, Na4 and Na6": "6 O at 2.30 to 2.46 Å [NaO₆ octahedron, angles 76 to 103°]", "Na5": "6 O (2 at 2.35, 2 at 2.39 and 2 at 2.43 Å) [NaO₆ octahedron, angles 76 to 100°]", "Ni1, Ni2 and Ni3": "6 O at 2.11 to 2.15 Å [NiO₆ octahedron, angles 79 to 97°]", "Mn": "6 O at 2.19 Å [MnO₆ octahedron, angles 80 to 97°]", "Sb1 and Sb2": "6 O at 2.00 to 2.02 Å [SbO₆ octahedron, angles 86 to 94°]", "O1, O3 and O5": "1 Sb at 2.00 to 2.02 Å, 1 Ni at 2.12 to 2.15 Å, 1 Mn at 2.19 Å and 3 Na at 2.30 to 2.46 Å", "O2, O4 and O6": "1 Sb at 2.01 Å, 2 Ni at 2.11 to 2.13 Å and 3 Na at 2.34 to 2.45 Å"}, "shortest_distances_of_other_pairs_Å": {"Na–Na": 2.97, "Ni–Sb": 3.06, "Ni–Ni": 3.07, "Ni–Mn": 3.09, "Mn–Sb": 3.1, "Na–Ni": 3.17, "Na–Mn": 3.19, "Na–Sb": 3.21}, "lowest_mixture_of_other_formulas": [{"formula": "Na3Ni2SbO6", "space_group": "C2/m", "share_of_atoms": 0.75, "formation_energy_eV_per_atom": -1.728, "structure_is_from": "the Materials Project"}, {"formula": "Na3Mn2SbO6", "space_group": "C2/m", "share_of_atoms": 0.25, "formation_energy_eV_per_atom": -1.966, "structure_is_from": "the Materials Project"}], "energy_above_that_mixture_meV_per_atom": 4}, "structure": {"cell": {"a": 5.354, "b": 9.271, "c": 5.627, "beta": 108.5}, "sites": [["Na", "1a", 0, 0, 0], ["Na", "1a", 0, 0.3206, 0], ["Na", "1a", 0, 0.649, 0], ["Na", "1c", 0.5, 0.1487, 0], ["Na", "1c", 0.5, 0.4955, 0], ["Na", "1c", 0.5, 0.8271, 0], ["Ni", "1b", 0, 0.1576, 0.5], ["Ni", "1b", 0, 0.4888, 0.5], ["Ni", "1d", 0.5, 0.9911, 0.5], ["Mn", "1d", 0.5, 0.6575, 0.5], ["Sb", "1b", 0, 0.8269, 0.5], ["Sb", "1d", 0.5, 0.3208, 0.5], ["O", "2e", 0.2186, 0.6672, 0.709], ["O", "2e", 0.2286, 0.9843, 0.7039], ["O", "2e", 0.2423, 0.8295, 0.2919], ["O", "2e", 0.2514, 0.3231, 0.7035], ["O", "2e", 0.2694, 0.4759, 0.2916], ["O", "2e", 0.2734, 0.1634, 0.296]], "relaxed_in": "r²SCAN+U (U = 2.4 eV on Ni and 1.7 eV on Mn)", "before_relaxation": {"source": "a calculated one from the Materials Project", "space_group": "P2", "cell": {"a": 5.416, "b": 9.37, "c": 5.717, "beta": 108.39}, "sites": [["Na", "1a", 0, 0, 0], ["Na", "1a", 0, 0.3239, 0], ["Na", "1a", 0, 0.6511, 0], ["Na", "1c", 0.5, 0.1509, 0], ["Na", "1c", 0.5, 0.4975, 0], ["Na", "1c", 0.5, 0.827, 0], ["Ni", "1b", 0, 0.1591, 0.5], ["Ni", "1b", 0, 0.4902, 0.5], ["Ni", "1d", 0.5, 0.993, 0.5], ["Mn", "1d", 0.5, 0.6592, 0.5], ["Sb", "1b", 0, 0.8284, 0.5], ["Sb", "1d", 0.5, 0.3222, 0.5], ["O", "2e", 0.2171, 0.6678, 0.7084], ["O", "2e", 0.2288, 0.9851, 0.7024], ["O", "2e", 0.2427, 0.8308, 0.293], ["O", "2e", 0.2504, 0.3251, 0.7016], ["O", "2e", 0.2693, 0.4777, 0.2923], ["O", "2e", 0.2736, 0.1649, 0.2976]]}}, "notes_on_the_results": {"notes": ["Through its 6 O, each Na shares edges with 6 Na, 2 to 4 Ni, 0 to 2 Mn and 2 Sb, and corners with 2 to 4 Ni, 0 to 2 Mn and 2 Sb. Through its 6 O, Ni1 shares edges with 6 Na, 3 Ni and 3 Sb, and corners with 6 Na. Through its 6 O, Ni2 shares edges with 6 Na, 1 Ni, 2 Mn and 3 Sb, and corners with 6 Na. Through its 6 O, Ni3 shares edges with 6 Na, 2 Ni, 1 Mn and 3 Sb, and corners with 6 Na. Through its 6 O, Mn shares edges with 6 Na, 3 Ni and 3 Sb, and corners with 6 Na. Through its 6 O, Sb1 shares edges with 6 Na, 4 Ni and 2 Mn, and corners with 6 Na. Through its 6 O, Sb2 shares edges with 6 Na, 5 Ni and 1 Mn, and corners with 6 Na.", "The formation energy is relative to bcc Na, Ni's fitted energy, Mn's fitted energy, rhombohedral Sb and O₂'s fitted energy.", "The magnetic order is undecided, since the lowest states are too close to rank with confidence.", "Occupations of the d shells' natural orbitals, out of 1 for each spin, with U = 1.7 eV on Mn and 2.4 eV on Ni: Ni1, majority 1.00 × 5 and minority 1.00 × 3, 0.15 × 2; Ni2, majority 1.00 × 5 and minority 1.00 × 3, 0.15, 0.14; Ni3, majority 1.00 × 5 and minority 1.00 × 3, 0.15 × 2; Mn, majority 1.00 × 3, 0.99 × 2 and minority 0.10 × 2, 0.03 × 3.", "Whether the band gap is direct is left open, since the calculated cell is nearly 2 copies of a smaller one, whose bands it folds together."]}, "run_times": {"relaxation_and_ground_state": ["The learned potential PET-OMat, first guess at the structure, which DFT may not use (24 atoms): 12 s on 4 vCPUs (Intel Xeon).", "r²SCAN+U single point, 36 runs (spin-polarised): from 10 s (24 atoms, 24 k-points, light settings) to 3.5 min (24 atoms, 144 k-points) on 4 vCPUs, summing to 31 min.", "r²SCAN+U single point, 4 runs (48 atoms, spin-polarised): from 13 s (16 k-points, light settings) to 57 s (72 k-points) on 16 vCPUs, summing to 2.3 min.", "r²SCAN+U relaxation (24 atoms, 40 k-points, spin-polarised, 5 steps): 58 s on 4 vCPUs (Intel Xeon 6975P-C).", "r²SCAN+U single point with band energies (24 atoms, 144 k-points, bands at 93 k-points, spin-polarised): 44 s on 16 vCPUs (AMD EPYC).", "r²SCAN+U single point with band energies, 2 runs (24 atoms, spin-polarised): 2.2 min (24 k-points, bands at 12 k-points) and 4.2 min (144 k-points, bands at 35 k-points) on 4 vCPUs.", "r²SCAN+U+SOC single point with band energies (24 atoms, 24 k-points, bands at 12 k-points): 46 s on 16 vCPUs (AMD EPYC).", "Together these used 3.6 vCPU-hours."]}}